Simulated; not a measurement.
{"formula": "Pb2(CO3)Cl2", "space_group": "P4/mbm", "property": "lattice thermal conductivity", "of": {"temperature_K": 300}, "method": {"name": "the phonons' Boltzmann equation with three-phonon, four-phonon and isotope scattering, and wave-like tunnelling between branches, on forces from r²SCAN", "program": "The DFT code, phono3py 4.13 and FourPhonon 1.3, with our own scripts for the force constants", "known_error": "In our tests near 300 K, some in PBEsol, crystals that were too anharmonic for this method or had imaginary modes came out at 0.3 to 4 times the measured value."}, "notes": ["Wavevectors q are in the reciprocal axes of the conventional cell.", "The vibrations are calculated without spin–orbit coupling, which can shift them with such heavy atoms.", "The remaining notes are on the crystal's structure and ground state.", "The gap in r²SCAN is typically 20 to 30% too narrow, by our tests.", "With spin–orbit coupling a gap in r²SCAN is usually too narrow, so it needn't be nearer the real one than the gap without."], "caution": "Some of these results are doubtful; see the notes after them.", "structure": {"cell": {"a": 8.156, "c": 8.936}, "sites": [["Pb", "8k", 0.1656, 0.6656, 0.2587], ["C", "4g", 0.3222, 0.8222, 0], ["O", "4g", 0.2093, 0.7093, 0], ["O", "8k", 0.3725, 0.8725, 0.1276], ["Cl", "4e", 0, 0, 0.2412], ["Cl", "4h", 0.3516, 0.8516, 0.5]], "relaxed_in": "r²SCAN", "starting_structure": "a measured one from the Crystallography Open Database"}, "values": {"conductivity_W_per_m_K": null}, "ground_state": {"method": "r²SCAN", "program": "dft", "energy_above_hull_meV_per_atom": 0, "magnetic_order": "none"}, "notes_on_the_results": {"notes": ["The conductivity isn't settled, since at 300 K the calculated widths of its phonons are on average 23.5% of their frequencies, counting none as over 100%, and we trust this perturbation theory only up to 8%. Without four-phonon scattering, whose calculated rates are unsure once they are so high, the mean width would be 10.6%. The fitted force constants give no imaginary phonon.", "The solution itself came to 0.44 W/(m K), as a mean over directions. That and the figures below may be far off, and count as no values. In our tests, crystals that were too anharmonic mostly came out at 0.4 to 0.9 times their measured conductivities, but CuI at 4 times. The force constants were fitted to the forces in 46 randomly displaced supercells, with Born charges found by perturbation theory with r²SCAN.", "By direction, the solution came to 0.43 W/(m K) in the plane of a and b, and 0.44 along c.", "The heat capacity is 1.74 MJ/(m³ K). In displacements as large as classical thermal motion's, the cubic forces are 13% of the harmonic ones. The strongest bonds set that figure, which says little of a loosely held atom. Over all the modes, most of which carry little heat, the phonons' widths are on average 23.5% of their frequencies, and would be 10.6% without four-phonon scattering. Four-phonon collisions make 40% of the scattering of those that carry the heat.", "Half of the heat is carried by phonons below 41 cm⁻¹, and nine tenths below 305, in a spectrum that reaches 1559 and whose widest gap runs from 341 to 644. Half is carried by free paths of over 1.1 nm, in modes that hold 2.6% of the heat capacity. Half is carried by phonons that are faster than 1.2 km/s, and half by those that live longer than 1.0 ps. These medians follow whichever modes still carry the heat, so more scattering can raise them.", "By frequency, in steps of 50 cm⁻¹ from zero, the shares of the heat are 60, 17, 5, 4, 2, 1 and 7%, with 5% above 350. By branch, counted from the lowest at each wavevector, the first 6 carry 13, 10, 5, 1, 2 and 10%, and the other 90 together 59%.", "These are the 8 modes with the largest shares of the heat on this mesh of 125 wavevectors, each with its number of equivalent wavevectors, its frequency, speed and lifetime, and their joint share: branch 6 at q = (0, 0, 1/5), ×2, 27 cm⁻¹, 3.3 km/s, 4.0 ps, 6.4%; branch 1 at q = (1/5, 0, 0), ×4, 11 cm⁻¹, 1.4 km/s, 9.4 ps, 6.2%; branch 2 at q = (1/5, 0, 1/5), ×8, 22 cm⁻¹, 1.7 km/s, 2.5 ps, 3.8%; branch 2 at q = (1/5, 0, 0), ×4, 15 cm⁻¹, 1.5 km/s, 4.0 ps, 2.9%; branch 3 at q = (1/5, 1/5, 1/5), ×8, 26 cm⁻¹, 1.8 km/s, 1.8 ps, 2.7%; branch 8 at q = (1/5, 1/5, 0), ×4, 39 cm⁻¹, 2.5 km/s, 1.3 ps, 2.2%; branch 1 at q = (1/5, 1/5, 0), ×4, 16 cm⁻¹, 1.2 km/s, 5.3 ps, 2.1%; branch 7 at q = (1/5, 0, 1/5), ×8, 33 cm⁻¹, 1.8 km/s, 1.1 ps, 1.9%. The modes nearest Γ also stand for the longer waves that the mesh misses, so their shares, and those of the lowest frequencies, depend on the mesh. The four-phonon rates are sampled at random, so the lifetime and share of a mode that is scattered mostly that way can be far off.", "It would be 25% higher without four-phonon scattering, 1% higher with one isotope of each element, and the same by relaxation times, which treat every collision as resisting the flow. Tunnelling between modes gives 70% of it, or 0.30 W/(m K), which is left out of the shares of the heat above. Our own correction for the longest sound waves, which phono3py's mesh samples poorly, gives 4% of the conductivity. In grains of 100 nm, whose walls scatter every phonon, it is 0.43 W/(m K), or 98% as much. That includes 0.30 W/(m K) of tunnelling, which was calculated again with the walls' scattering added to the modes' widths. Of the heat in those grains, tunnelling aside, half is carried below 42 cm⁻¹ and nine tenths below 306, and the lowest three branches carry 26%. Tunnelling isn't calculated again for the mean values without four-phonon scattering and with one isotope of each element, but is held at 0.30 W/(m K).", "By the fitted force constants, the lowest optical mode at Γ is 21 cm⁻¹, moving the atoms mostly perpendicular to c, with 99% of its kinetic energy on Pb; and the lowest mode of the waves that double the cell, at Z, is 16 cm⁻¹, moving the atoms mostly perpendicular to c, with 97% of its kinetic energy on Pb. Under 40 cm⁻¹ the fit can be off by tens of cm⁻¹, and can hide a weak instability. A mode can be low because its atoms are heavy, so these shares needn't show which atom is held most loosely.", "At 300 K its phonons are strongly damped. Heat then also shifts their frequencies, which is left out, and can change the value by a third or more. The widths and the four-phonon share may be too high, and the conductivity too low, since the crystal has stiff bonds, with phonons up to 1559 cm⁻¹, and where such bonds swing, as in a molecular ion, this method can overstate four-phonon scattering.", "A separate calculation of its harmonic spectrum, by frozen waves, found no imaginary mode at its own wavevectors."]}, "run_times": {"this_property": ["Drawing of randomly displaced supercells: 2 s on 4 vCPUs (AMD EPYC).", "r²SCAN single point, 50 runs: from 8 s (96 atoms, 2 k-points) to 60 s (160 atoms, 4 k-points) on 16 vCPUs (AMD EPYC), summing to 18 min.", "r²SCAN DFPT permittivity and Born charges with their ground state (32 atoms, 3×3×3 k-mesh, further k-points of its own for the field's response): 33 s on 16 vCPUs (AMD EPYC).", "phono3py and FourPhonon, phonon Boltzmann transport with three-phonon scattering and randomly sampled four-phonon processes, after a fit of force constants to given forces (32 atoms, 125 three-phonon q-points): 2.5 min on 16 vCPUs (AMD EPYC).", "Together these used 5.7 vCPU-hours."]}}